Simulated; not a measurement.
{"formula": "BaS2", "space_group": "C2/c", "property": "pair of antisites", "of": {"defect": "Ba and S on each other's sites", "charge": 0}, "method": {"name": "r²SCAN+rVV10 supercell, relaxed in a fixed cell", "program": "dft", "known_error": "It wasn't checked against measurement; in our tests larger cells changed it by up to 0.52 eV, and may change it by more where the two atoms aren't neighbours or leave their sites."}, "notes": ["Only the neutral defect was calculated, though in a crystal with a gap a charged one may cost less.", "The remaining notes are on the crystal's structure and ground state.", "The gap in r²SCAN+rVV10 is typically 20 to 30% too narrow, by our tests."], "caution": "The crystal's structure or ground state is in some doubt; see the notes after the results.", "values": {"energy_to_exchange_two_nearby_atoms_eV": null}, "structure": {"cell": {"a": 9.302, "b": 4.739, "c": 9.03, "beta": 118.32}, "sites": [["Ba", "4e", 0, 0.1437, 0.25], ["S", "8f", 0.1612, 0.353, 0.0221]], "relaxed_in": "r²SCAN+rVV10", "starting_structure": "a measured one from the Crystallography Open Database"}, "ground_state": {"method": "r²SCAN+rVV10", "program": "dft", "energy_above_hull_meV_per_atom": 6, "magnetic_order": "none"}, "notes_on_the_results": {"notes": ["Its energy isn't settled. Of the 38 atoms over 5.2 Å away, it moves 1 by more than the 0.5 Å that is allowed. The largest such move is S's 0.62 Å, so the supercell may be too small for it, or the crystal unstable. In a supercell of 72 atoms that repeats every 13.9 Å, the calculation gave 4.64 eV for the exchange of Ba–S (4.39 Å). A lone swap's energy in this crystal may be very different, so nothing here counts as a value. A learned potential (PET-OMat) gave DFT its first guess. Ba–S (3.15 Å), Ba–S (3.21 Å), Ba–S (3.24 Å), Ba–S (4.84 Å) and Ba–S (4.83 Å) don't count, since on relaxing one of the two atoms goes back to its own site, or to another site of its element, or a like atom takes the site that it left. But the exchange of Ba–S (3.15 Å) then leaves another defect, with an atom of S 1.3 Å from the nearest S site. That takes only about 1.4 eV, on the relaxation's k-points and with no further check, so the crystal may disorder more easily than its swap suggests.", "The remaining notes are on the crystal's structure and ground state.", "Learned potentials relaxed some other structures of this formula and put them higher, and DFT didn't calculate them, so one may still be lower."]}, "run_times": {"this_property": ["The learned potential PET-OMat, relaxations of a supercell with an antisite pair, 2 runs (72 atoms, 3 defect positions): 72 s to 2.0 min each on 16 vCPUs (AMD EPYC).", "r²SCAN+rVV10 relaxation in a fixed cell, 8 runs (72 atoms, 4 k-points): from 35 s (7 steps) to 2.7 min (27 steps) on 16 vCPUs (AMD EPYC), summing to 13 min.", "r²SCAN+rVV10 single point, 15 runs (72 atoms): from 29 s (2×2×2 k-mesh) to 41 s (4 k-points, spin-polarised) on 16 vCPUs (AMD EPYC), summing to 8.9 min.", "r²SCAN+rVV10 single point, 2 runs (6 atoms): 6 s (48 k-points) and 9 s (96 k-points) on 4 vCPUs (AMD EPYC).", "Together these used 6.7 vCPU-hours.", "Its runs, timed or not, include those on the perfect crystal."]}}